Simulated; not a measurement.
{"formula": "Cs2Se2Br", "space_group": "C2/m", "property": "band gap", "method": {"name": "HSE06, without phonons or spin–orbit coupling", "program": "dft", "known_error": "In our tests HSE06 closed several narrow gaps, of up to 0.3 eV, and an optical one of 0.75 eV. A zero can also be false where the real crystal has a lower symmetry."}, "notes": ["The calculation keeps the crystal's symmetry, so it could miss a gap that needs orbitals or charges to order, or atoms to pair."], "caution": "The crystal's structure or ground state is in some doubt; see the notes after the results.", "values": {"band_gap_eV": 0.0}, "structure": {"cell": {"a": 17.753, "b": 4.621, "c": 11.916, "beta": 123.08}, "sites": [["Cs", "4i", 0.0647, 0, 0.2249], ["Cs", "4i", 0.1729, 0, 0.7464], ["Se", "4i", 0.2962, 0, 0.4912], ["Se", "4i", 0.4532, 0, 0.5535], ["Br", "4i", 0.1577, 0, 0.0352]], "relaxed_in": "r²SCAN+rVV10", "starting_structure": "a calculated one from the Alexandria database"}, "ground_state": {"method": "r²SCAN+rVV10", "program": "dft", "energy_above_hull_meV_per_atom": 111, "band_gap_eV": 0.0, "magnetic_order": "none"}, "notes_on_the_results": {"notes": ["The bands touch, cross or nearly do, so any gap is under 0.05 eV.", "The band edges aren't followed once the gap has closed, so how far the bands overlap or have crossed is unknown.", "The remaining notes are on the crystal's structure and ground state.", "Started from a learned potential's guess instead, DFT relaxes the crystal into another form, with space group C2/m and 41.44 Å³ per atom, which is 20 meV per atom lower, and which the energy above the hull doesn't count.", "The ground state's bands, in r²SCAN+rVV10, touch or overlap only slightly, and that functional can close a real gap."]}, "run_times": {"this_property": ["HSE06 single point with band energies (10 atoms, 48 k-points, bands at 6 k-points): 20 s on 32 vCPUs (Intel Xeon)."]}}